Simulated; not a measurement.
{"formula": "MgTi4Pt5", "space_group": "P4/mmm", "property": "magnetic moments under pressure", "method": {"name": "r²SCAN, from cells of slightly less and more volume with the shape and atoms relaxed, at 0 K", "program": "dft", "known_error": "In our tests of r²SCAN on three strongly magnetic metals, the net moment's fall with pressure was within 12% of the measured one in two of them, but three times too small in YFe₂, and in 29 crystals whose d ln m/d ln V was 1 or more, another meta-GGA found no magnetic order in half, and typically differed by a factor of two in the rest."}, "notes": ["The values leave out spin–orbit coupling.", "The remaining notes are on the crystal's structure and ground state.", "r²SCAN can give a metal moments that are too large, or that the real one lacks, and can choose the wrong order."], "caution": "The crystal's structure or ground state is in some doubt; see the notes after the results.", "values": {"log_moment_slope_with_log_volume": 0.54, "hydrostatic_bulk_modulus_GPa": 189}, "structure": {"cell": {"a": 2.844, "c": 19.038}, "sites": [["Mg", "1a", 0, 0, 0], ["Ti", "2g", 0, 0, 0.1971], ["Ti", "2g", 0, 0, 0.399], ["Pt", "1d", 0.5, 0.5, 0.5], ["Pt", "2h", 0.5, 0.5, 0.1004], ["Pt", "2h", 0.5, 0.5, 0.2983]], "relaxed_in": "r²SCAN", "starting_structure": "a calculated one from the Alexandria database"}, "ground_state": {"method": "r²SCAN", "program": "dft", "energy_above_hull_meV_per_atom": 14, "magnetic_order": "antiferromagnetic", "kind_of_order_is_decided_in_this_method": false}, "notes_on_the_results": {"notes": ["With 2% less and more volume (steps of 0.02 in ln V), and the shape and atoms relaxed, in the same magnetic order, the pressure changes by +3.96 and −3.60 GPa, which is a bulk modulus of 189 GPa. Each 1% of volume changes a by 0.33% and c by 0.33%.", "The integral of the spin density's size, which is 0.31 μB per atom, changes by −1.06% when squeezed and by +1.11% when stretched, so d ln m/d ln V is 0.54.", "The remaining notes are on the crystal's structure and ground state.", "The magnetic order is undecided, since the lowest states are too close to rank with confidence."]}, "run_times": {"this_property": ["r²SCAN relaxation in a fixed cell, 5 runs (20 atoms, 288 k-points, spin-polarised): from 31 s (2 steps) to 2.0 min (4 steps) on 16 vCPUs, summing to 6.9 min."]}}